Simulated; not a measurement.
{"formula": "NdPt2Ge2", "space_group": "P4/nmm", "property": "relaxed structure and formation energy", "method": {"name": "r²SCAN", "program": "our DFT code", "known_error": "On compounds of trivalent lanthanides with 4f in the core in our tests, it missed measured volumes by 1.5% and five formation enthalpies by 0.1 eV per atom on average. Its competing phases and elements may have used one too. Put on one zero, their energies agreed within 0.13 meV per atom in nine of ten, but about one magnetic run in fifty ended in another state."}, "notes": ["A learned potential took the relaxation's first steps, and DFT finished it. No distortion of lower symmetry was looked for, except any that an order of spins or orbitals brings, so the crystal may be unstable against one.", "The values with spin–orbit coupling rest on a further run, with no atom moved. All the others leave it out. In our tests on six compounds, our DFT code and VASP differed by 0.01 eV per atom on average in the coupling's effect on the formation energy. The coupling's change in the states at the Fermi level is from a coarse mesh of k-points, which in our tests left it up to 0.06 per eV per atom off.", "The hull is built from a list of measured and predicted phases of these elements, in the same method. Most of those were relaxed by a learned potential and then loosely by DFT, which in a few left the potential's cell as it was.", "The states at the Fermi level are averaged over about 0.1 eV.", "A label such as Pt1 counts that element's sites, in the structure's order.", "The formation energy is relative to double hcp Nd, fcc Pt and diamond Ge.", "Nd is calculated as trivalent, with its 4f electrons held in the core, so their moment and levels are left out. Its PAW file is pslibrary's, regenerated with an added f projector that was set by agreement with VASP.", "Holding 4f in the core leaves false steps in formation energy from one lanthanide to the next. The energy above the hull mostly cancels these steps. A frozen 4f shell overstates the lanthanides' contraction. In our r²SCAN tests against measured cells, insulators' volumes were typically 2% too large with Pr or Nd and 1 to 2% too small with Dy to Tm, against 0.5% too large with Y, La or Lu.", "Its values with spin–orbit coupling are our DFT code's without it, plus the changes that VASP finds in r²SCAN, since our DFT code can't add it with our PAW files that hold 4f electrons in the core."], "structure": {"origin_choice": 2, "cell": {"a": 4.375, "c": 9.92}, "sites": [["Nd", "2c", 0.25, 0.25, 0.2542], ["Pt", "2a", 0.75, 0.25, 0], ["Pt", "2c", 0.25, 0.25, 0.6216], ["Ge", "2b", 0.75, 0.25, 0.5], ["Ge", "2c", 0.25, 0.25, 0.8701]], "relaxed_in": "r²SCAN", "before_relaxation": {"source": "a calculated one from the Open Quantum Materials Database", "space_group": "P4/nmm", "origin_choice": 2, "cell": {"a": 4.391, "c": 10.053}, "sites": [["Nd", "2c", 0.25, 0.25, 0.2526], ["Pt", "2a", 0.75, 0.25, 0], ["Pt", "2c", 0.25, 0.25, 0.6249], ["Ge", "2b", 0.75, 0.25, 0.5], ["Ge", "2c", 0.25, 0.25, 0.8699]]}}, "values": {"formation_energy_eV_per_atom": -0.996, "energy_above_hull_meV_per_atom": 11, "band_gap_eV": 0.0, "states_at_fermi_level_per_eV_per_atom": 0.49, "unenhanced_sommerfeld_coefficient_mJ_per_K2_per_mol_of_atoms": 1.15, "density_g_per_cm3": 11.89, "volume_Å3_per_atom": 18.99, "magnetic_order_without_4f_moments": "none", "formation_energy_with_spin_orbit_eV_per_atom": -0.97, "band_gap_with_spin_orbit_eV": 0.0, "states_at_fermi_level_with_spin_orbit_per_eV_per_atom": 0.49, "dimensions_of_bonding": 3, "is_polar": false, "nearest_neighbours_Å": {"Pt–Ge": 2.47, "Nd–Ge": 3.28}, "neighbours": {"Nd": "8 Ge (4 at 3.28 and 4 at 3.33 Å) and 8 Pt (4 at 3.33 and 4 at 3.34 Å) [1 more Ge at 3.81 Å]", "Pt1": "4 Ge at 2.54 Å, 4 Pt at 3.09 Å and 4 Nd at 3.34 Å", "Pt2": "5 Ge (1 at 2.47 and 4 at 2.50 Å) and 4 Nd at 3.33 Å", "Ge1": "4 Pt at 2.50 Å, 4 Ge at 3.09 Å and 4 Nd at 3.28 Å", "Ge2": "5 Pt (1 at 2.47 and 4 at 2.54 Å) and 4 Nd at 3.33 Å [1 more Nd at 3.81 Å]"}, "lowest_mixture_of_other_formulas": [{"formula": "Nd3Pt4Ge6", "space_group": "Pnma", "share_of_atoms": 0.52, "formation_energy_eV_per_atom": -0.99, "structure_is_from": "the Materials Project"}, {"formula": "NdPt3Ge2", "space_group": "C2/m", "share_of_atoms": 0.48, "formation_energy_eV_per_atom": -0.907, "structure_is_from": "Alexandria"}], "energy_above_that_mixture_meV_per_atom": -46}, "notes_on_the_results": {"notes": ["The crystal lies 11 meV per atom above another structure of this formula, one built by analogy with a form of LaPt₂Ge₂, in space group P2_1/c. That structure has a formation energy of −1.007 eV per atom and 19.1 Å³ per atom, and is listed with 20 atoms in its primitive cell. On its own mesh of k-points, that structure's gap is zero in r²SCAN.", "The relaxed crystal is itself among the listed phases, one built by analogy with a form of PrPt₂Ge₂.", "No lower state came from starting with parallel or opposed spins."]}, "run_times": {"relaxation_and_ground_state": ["Our DFT code, r²SCAN single point, 9 runs (10 atoms): from 9 s (192 k-points, light settings) to 21 s (192 k-points, spin-polarised, light settings) on 4 vCPUs (AMD EPYC), summing to 2.2 min.", "Our DFT code, r²SCAN single point, 3 runs (20 atoms, spin-polarised, light settings): from 15 s (98 k-points) to 20 s (96 k-points) on 16 vCPUs (AMD EPYC), summing to 55 s.", "Our DFT code, r²SCAN relaxation (10 atoms, 196 k-points, 5 steps): 19 s on 4 vCPUs (AMD EPYC).", "Our DFT code, r²SCAN single point with band energies (10 atoms, 256 k-points, bands at 126 k-points): 10 s on 16 vCPUs (AMD EPYC)."]}}